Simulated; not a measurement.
{"formula": "Na2GaAlO4", "space_group": "I-4", "property": "electric field gradients and quadrupole couplings", "method": {"name": "r²SCAN", "program": "dft", "known_error": "In our tests on 74 crystals, 83 quadrupole couplings of various elements lay typically 10% from the measured ones, and within 25% four times in five, though small ones can be far off."}, "notes": ["The gradients are for atoms at rest. Vzz is the tensor's principal value of largest size. A coupling is the size of eQVzz/h, for the isotope's tabulated quadrupole moment Q (Stone, IAEA, INDC(NDS)-0833, 2021). A site's number counts its element's sites in the structure's order.", "The remaining notes are on the crystal's structure and ground state.", "The gap in r²SCAN is typically 20 to 30% too narrow, by our tests."], "structure": {"cell": {"a": 5.093, "c": 7.699}, "sites": [["Na", "2a", 0, 0, 0], ["Na", "2c", 0, 0.5, 0.25], ["Ga", "2b", 0, 0, 0.5], ["Al", "2d", 0, 0.5, 0.75], ["O", "8g", 0.1658, 0.2574, 0.6282]], "relaxed_in": "r²SCAN", "starting_structure": "a calculated one from the Alexandria database"}, "values": {"sites": {"Na1": {"Vzz_1e21_V_per_m2": 1.43, "asymmetry": 0.0, "isotope": "23Na", "quadrupole_coupling_size_MHz": 3.61, "highest_NQR_line_MHz": 1.8}, "Na2": {"Vzz_1e21_V_per_m2": 1.55, "asymmetry": 0.0, "isotope": "23Na", "quadrupole_coupling_size_MHz": 3.89, "highest_NQR_line_MHz": 1.94}, "Ga": {"Vzz_1e21_V_per_m2": 2.16, "asymmetry": 0.0, "isotope": "69Ga", "quadrupole_coupling_size_MHz": 8.94, "highest_NQR_line_MHz": 4.47}, "Al": {"Vzz_1e21_V_per_m2": 0.84, "asymmetry": 0.0, "Vzz_axis": "along c", "isotope": "27Al", "quadrupole_coupling_size_MHz": 2.96, "highest_NQR_line_MHz": 0.889}, "O": {"Vzz_1e21_V_per_m2": 5.51, "asymmetry": 0.22, "isotope": "17O", "quadrupole_coupling_size_MHz": 3.41, "highest_NQR_line_MHz": 1.01}}}, "ground_state": {"method": "r²SCAN", "program": "dft", "energy_above_hull_meV_per_atom": 13, "magnetic_order": "none"}, "notes_on_the_results": {"notes": ["By Löwdin's projections, Al's p orbital along the axis of Vzz holds 0.42 electrons, and the two across it 0.42 each on average. These counts move charge from anions to cations, so they compare only between sites with like neighbours, and to about 0.03 electron. In our tests an imbalance of under 0.2 electron followed the gradient poorly."]}, "run_times": {"this_property": ["r²SCAN single point with electric field gradients (8 atoms, 400 k-points): 15 s on 4 vCPUs (Intel Xeon).", "r²SCAN single point (8 atoms, 400 k-points): 20 s on 4 vCPUs (Intel Xeon).", "Together these used 2.3 vCPU-minutes."]}}